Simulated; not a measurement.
{"formula": "CdZn3Se4", "space_group": "P-4m2", "property": "point defect", "of": {"defect": "interstitial Zn"}, "method": {"name": "HSE06 supercell at one k-point, with the atoms held where r²SCAN+rVV10 left them after a search in PBEsol, and corrected for its size", "program": "VASP 6.6.1, with our DFT code for the band gap and the permittivities, and pydefect 0.10.1 for the correction", "known_error": "This sort of defect wasn't checked systematically, but donors' levels deeper than 0.1 eV were 0.3 eV from measured ones on average, and anion vacancies' 0.5 eV."}, "notes": ["Charges from +2 to 0 were calculated, in a supercell of 64 atoms whose images lie 11.5 Å apart. There, at one mean-value k-point, away from Γ, VASP relaxed seven defect structures with PBEsol, and then, with r²SCAN+rVV10, the best at each charge that the defect held. A relaxation stops, often at its first step in the second functional, once it is predicted to gain under 4 meV more in the first or 8 meV in the second, and that gain is counted. One that runs out of steps may have up to 50 meV left. The size correction (after Kumagai and Oba) uses a static permittivity of 9.5 to 9.6 by axis.", "Only its likeliest places were calculated, so a lower one may have been missed. Only the nearest neighbours are listed, so longer bonds may be left out.", "The remaining notes are on the crystal's structure and ground state.", "The gap in r²SCAN+rVV10 is typically 20 to 30% too narrow, by our tests."], "caution": "Some of these results are doubtful; see the notes after them.", "structure": {"cell": {"a": 4.051, "c": 11.604}, "sites": [["Cd", "1a", 0, 0, 0], ["Zn", "1d", 0, 0, 0.5], ["Zn", "2f", 0.5, 0.5, 0.2616], ["Se", "2g", 0, 0.5, 0.1432], ["Se", "2g", 0, 0.5, 0.6192]], "relaxed_in": "r²SCAN+rVV10", "starting_structure": "a calculated one from the Alexandria database"}, "values": {"host_band_gap_eV": 2.11, "stable_charges": [2, 0], "further_charges_may_be_stable": true, "transition_levels": [{"charges": "+2/0", "above_valence_band_eV": 1.88, "below_conduction_band_eV": 0.23}]}, "ground_state": {"method": "r²SCAN+rVV10", "program": "our DFT code", "energy_above_hull_meV_per_atom": 10, "magnetic_order": "none"}, "notes_on_the_results": {"notes": ["VASP then ran HSE06 on three of the defect's structures and on the perfect cell, with the atoms held. Those are the states that were stable in r²SCAN or might become so, and the hybrid hasn't tested any other charge. The valence-band top is the perfect cell's highest level, moved by r²SCAN's step from its k-point to the true top, and the gap of 2.1 eV is HSE06's by our DFT code.", "As the Fermi level rises through the gap, the defect's charge goes from +2 to 0. (+2/0) lies 1.88 eV above the valence-band top and 0.23 eV below the conduction-band bottom. It takes more than one electron at once, but there the charge +1 lies 0.04 eV higher, so near that a negative U isn't shown. No negative state was found to be stable in the gap.", "Counting from the valence-band top, the study from r²SCAN+rVV10's energies, in the same gap, has (+2/0) at 1.74 eV.", "At a charge of +2, it has 4 Se at 2.45 to 2.49 Å and 1 Zn at 2.95 Å. At a charge of 0, it has 4 Cd at 2.80 to 2.93 Å, 4 Se at 2.81 to 2.84 Å and 2 Zn at 2.95 to 3.07 Å.", "No run was made at a negative charge, since the search stops where PBEsol shows no level of the defect's own for more electrons, so such a state isn't ruled out."]}, "run_times": {"this_property": ["Our DFT code, r²SCAN single point, 2 runs (8 atoms): 9 s (50 k-points) and 14 s (196 k-points) on 4 vCPUs (AMD EPYC).", "Our DFT code, r²SCAN single point with band energies, 3 runs (8 atoms): from 7 s (50 k-points, bands at 3 k-points) to 16 s (50 k-points, bands at 58 k-points) on 4 vCPUs (AMD EPYC), summing to 33 s.", "Our DFT code, HSE06 single point (8 atoms, 50 k-points): 25 s on 16 vCPUs (AMD EPYC).", "Our DFT code, r²SCAN DFPT Γ-point phonons, permittivity and Born charges with their ground state (8 atoms, 100 k-points, 324-point k-mesh for the density and further k-points of its own for the field's response): 54 s on 16 vCPUs (AMD EPYC).", "pydefect, finite-size charge corrections, 9 runs: 2 to 3 s each on 4 vCPUs, summing to 21 s.", "Its runs, timed or not, include those on the perfect crystal, and the semilocal search for the defect's structures."]}}